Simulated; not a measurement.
{"formula": "Tl3PbBr5", "space_group": "P4_1", "property": "band gap", "method": {"name": "HSE06, without phonons or spin–orbit coupling, but for the values that name the coupling", "program": "dft", "known_error": "In our tests on ten halides of Tl or Pb, HSE06 without spin–orbit coupling missed the measured gap by 0.3 eV on average, either way."}, "notes": ["HSE06's band edges were sought on its k-mesh, at points where the ground state's bands lie at or near their edges, and where its own levels pointed to a narrower gap. So a place that symmetry doesn't fix is usually taken from those bands, and is only rough.", "The change that spin–orbit coupling makes to the gap is from HSE06 made self-consistent with it.", "HSE06's band edges weren't searched for again with the coupling, so its gap with that may really be narrower.", "In our tests on five halides of Tl or Pb, HSE06's gap with the coupling was 0.4 to 1.0 eV narrower than the measured one.", "Coordinates of k are in the reciprocal axes of the conventional cell.", "The remaining notes are on the crystal's structure and ground state.", "A real form can lie above another if it is made at high pressure or temperature. DFT can also misrank two forms, as r²SCAN puts rutile above anatase, and hcp Co above bcc."], "caution": "The crystal's structure or ground state is in some doubt; see the notes after the results.", "values": {"band_gap_eV": 3.5, "gap_type": "direct", "valence_top_at": "near k = (0.4, 0.4, 0)", "conduction_bottom_at": "near k = (0.4, 0.4, 0)", "least_direct_gap_eV": 3.5, "band_gap_with_spin_orbit_eV": 2.91, "least_direct_gap_with_spin_orbit_eV": 2.91}, "structure": {"cell": {"a": 8.702, "c": 15.297}, "sites": [["Tl", "4a", -0.0037, 0.1846, 0], ["Tl", "4a", 0.1216, 0.3127, 0.5833], ["Tl", "4a", 0.1805, 0.3611, 0.2652], ["Pb", "4a", 0.3025, 0.4941, 0.8457], ["Br", "4a", 0.011, 0.3336, 0.7996], ["Br", "4a", 0.0238, 0.8225, 0.9032], ["Br", "4a", 0.1738, 0.6519, 0.6725], ["Br", "4a", 0.1917, 0.4906, 0.0521], ["Br", "4a", 0.3607, 0.5139, 0.4547]], "relaxed_in": "r²SCAN+rVV10", "starting_structure": "a calculated one from the Materials Project"}, "ground_state": {"method": "r²SCAN+rVV10", "program": "dft", "energy_above_hull_meV_per_atom": 7, "band_gap_eV": 3.09, "band_gap_with_spin_orbit_eV": 2.49, "magnetic_order": "none"}, "notes_on_the_results": {"notes": ["The remaining notes are on the crystal's structure and ground state.", "The crystal lies 7 meV per atom above another structure of this formula, a measured one (COD 1527625) in space group P2_12_12_1.", "The ground state's band edges weren't searched for again with spin–orbit coupling, so its gap with that may be too wide."]}, "run_times": {"this_property": ["HSE06 single point with band energies, 2 runs (36 atoms, 4 k-points): 37 s (bands at 3 k-points) and 68 s (bands at 6 k-points) on 32 vCPUs (Intel Xeon).", "HSE06+SOC single point with band energies (36 atoms, 4 k-points, bands at 3 k-points): 5.7 min on 32 vCPUs (Intel Xeon).", "Together these used 4.0 vCPU-hours."]}}